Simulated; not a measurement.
{"formula": "C18H36La2O18S6", "space_group": "P-1", "property": "spin–orbit splittings at the band edges", "method": {"name": "r²SCAN with spin–orbit coupling", "program": "dft", "known_error": "In our tests on 11 semiconductors with no atom heavier than tellurium, r²SCAN's split-off energies were typically 5% under the measured ones (in Carrier and Wei, arXiv:cond-mat/0403409), while its gaps are usually too narrow, and its spin splittings have had only one test against measurement (Sakano et al., arXiv:1205.3005)."}, "notes": ["The bands, and so the gap, were made self-consistent with spin–orbit coupling, with no atom moved.", "The crystal has an inversion, which with time reversal keeps every level twofold, so no band's spins are split.", "Coordinates of k are in the reciprocal axes of the conventional cell.", "The remaining notes are on the crystal's structure and ground state.", "The gap in r²SCAN+rVV10 is typically 20 to 30% too narrow, by our tests."], "caution": "The crystal's structure or ground state is in some doubt; see the notes after the results.", "structure": {"cell": {"a": 8.07, "b": 8.529, "c": 13.413, "alpha": 103.35, "beta": 94.94, "gamma": 116.42}, "sites": [["La", "2i", 0.0405, 0.2734, 0.4967], ["H", "2i", -0.013, 0.3323, 0.9765], ["H", "2i", 0.0157, 0.265, 0.7941], ["H", "2i", 0.0521, 0.2427, 0.0707], ["H", "2i", 0.1793, 0.7022, 0.8287], ["H", "2i", 0.2055, 0.3735, 0.2278], ["H", "2i", 0.2439, 0.2894, 0.7928], ["H", "2i", 0.3217, 0.5468, 0.9878], ["H", "2i", 0.286, 0.8815, 0.7722], ["H", "2i", 0.2897, 0.9092, 0.0049], ["H", "2i", 0.2894, 0.902, 0.3334], ["H", "2i", 0.3385, 0.0908, 0.5654], ["H", "2i", 0.3565, 0.1783, 0.4342], ["H", "2i", 0.3709, 0.045, 0.2686], ["H", "2i", 0.3987, 0.4408, 0.0662], ["H", "2i", 0.4123, 0.9686, 0.6086], ["H", "2i", 0.4438, 0.5396, 0.2777], ["H", "2i", 0.4779, 0.3608, 0.5259], ["H", "2i", 0.469, 0.8865, 0.0771], ["C", "2i", 0.0229, 0.0335, 0.6946], ["C", "2i", 0.099, 0.1929, 0.7942], ["C", "2i", 0.0951, 0.3009, 0.0069], ["C", "2i", 0.2447, 0.5859, 0.3583], ["C", "2i", 0.2345, 0.6154, 0.6812], ["C", "2i", 0.2862, 0.4735, 0.0464], ["C", "2i", 0.3008, 0.5219, 0.2583], ["C", "2i", 0.2886, 0.7608, 0.785], ["C", "2i", 0.4406, 0.9763, 0.0404], ["O", "2i", 0.0211, 0.1248, 0.3016], ["O", "2i", 0.0086, 0.067, 0.6073], ["O", "2i", 0.1236, 0.612, 0.6066], ["O", "2i", 0.1742, 0.6923, 0.3656], ["O", "2i", 0.2729, 0.5219, 0.4303], ["O", "2i", 0.2898, 0.498, 0.6714], ["O", "2i", 0.2995, 0.9766, 0.5837], ["O", "2i", 0.351, 0.254, 0.5008], ["O", "2i", 0.3797, 0.0293, 0.3386], ["S", "2i", 0.0893, 0.112, 0.9083], ["S", "2i", 0.2847, 0.6342, 0.1617], ["S", "2i", 0.4793, 0.1777, 0.143]], "relaxed_in": "r²SCAN+rVV10", "starting_structure": "a measured one from the Crystallography Open Database"}, "values": {"r²SCAN_gap_without_the_coupling_eV": 4.0, "r²SCAN_gap_with_the_coupling_eV": 4.0, "valence_top_at": "zone-boundary point k = (0, 0.5, −0.5)", "conduction_bottom_at": "zone-boundary point k = (0, 0.5, 0)", "valence_spin_splitting_meV": 0, "valence_spin_splitting_coefficient_α_eV_Å": 0, "conduction_spin_splitting_meV": 0, "conduction_spin_splitting_coefficient_α_eV_Å": 0}, "ground_state": {"method": "r²SCAN+rVV10", "program": "dft", "energy_above_hull_meV_per_atom": 95, "magnetic_order": "none"}, "notes_on_the_results": {"notes": ["Without the coupling, neither edge is a threefold level that lies clear of the other bands, so no split-off energy is given.", "The remaining notes are on the crystal's structure and ground state.", "The crystal's relaxation moved far from the starting structure."]}, "run_times": {"this_property": ["r²SCAN single point, 2 runs (80 atoms): 11 s (18 k-points) and 34 s (75 k-points) on 16 vCPUs (AMD EPYC).", "r²SCAN single point with band energies, 3 runs (80 atoms, 18 k-points): from 21 s (bands at 30 k-points) to 47 s (bands at 95 k-points) on 16 vCPUs (AMD EPYC), summing to 1.8 min.", "r²SCAN+SOC single point with band energies (80 atoms, 18 k-points, with a search for the band edges over many further k-points): 47 s on 16 vCPUs (AMD EPYC).", "Together these used 53 vCPU-minutes."]}}